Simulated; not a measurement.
{"formula": "CrMn2Co", "space_group": "Fm-3m", "property": "plasma frequency and Fermi velocity", "method": {"name": "r²SCAN", "program": "The DFT code and BoltzTraP2 26.3.1", "known_error": "In our tests on 28 metals, its plasma frequencies missed the measured ones by 13% in the median and were mostly too high, most of all in the magnets Fe and FeSn, at 1.7 and 2.6 times the measured."}, "notes": ["BoltzTraP2 interpolated the bands from 145 irreducible k-points. The sums over the Fermi surface are at 300 K, without spin–orbit coupling. The plasma frequency is Drude's, unscreened. All electrons are taken to have one mean free path λ, which isn't calculated. Correlations that make electrons heavier are left out.", "These are the figures of the magnetic order that is given, and can change much with that order.", "The remaining notes are on the crystal's structure and ground state.", "r²SCAN puts the magnetic metals Cr, Fe and Co too low in energy beside many of their compounds, so one that has been made can seem unstable, most of all where that element is among its competing phases.", "r²SCAN can give a metal moments that are too large, or that the real one lacks, and can choose the wrong order.", "r²SCAN's large moments on Mn made several metals' volumes over 5% too large in our tests."], "structure": {"cell": {"a": 5.88}, "sites": [["Cr", "4a", 0, 0, 0], ["Mn", "8c", 0.25, 0.25, 0.25], ["Co", "4b", 0.5, 0.5, 0.5]], "relaxed_in": "r²SCAN", "starting_structure": "a calculated one from the Open Quantum Materials Database"}, "values": {"plasma_frequency_eV": 3.56, "rms_fermi_velocity_1e5_m_per_s": 4.16, "resistivity_times_mean_free_path_1e-16_ohm_m2": 17.4, "spin_polarisation_of_current_percent": 100}, "ground_state": {"method": "r²SCAN", "program": "dft", "energy_above_hull_meV_per_atom": 2, "magnetic_order": "ferrimagnetic"}, "notes_on_the_results": {"notes": ["The mean plasma frequency is 3.56 eV for the majority spin and 0.01 eV for the minority spin, which add in squares. In these sums the two spins have 0.36 and 0.00 states per eV and atom. With one relaxation time, the current's spin polarisation is 100%, in favour of the majority spin."]}, "run_times": {"this_property": ["r²SCAN single point with band energies, 3 runs (4 atoms, 16×16×16 k-mesh, spin-polarised): from 13 s (bands at 145 k-points) to 22 s (bands at 320 k-points) on 4 vCPUs (AMD EPYC), summing to 49 s.", "BoltzTraP2, band interpolation and Boltzmann transport, 2 runs (4 atoms, 6 bands): 8 s (56 irreducible k-points) and 8 s (145 irreducible k-points) on 4 vCPUs (Intel Xeon).", "Together these used 4.3 vCPU-minutes."]}}